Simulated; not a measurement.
{"formula": "Zr5Sb4", "space_group": "P6_3/mcm", "property": "thermal expansion", "method": {"name": "the quasi-harmonic approximation to first order (Grüneisen's relation), by finite displacements in r²SCAN", "program": "The DFT code for the forces and stresses, with our own scripts for the phonons and their sums", "known_error": "In our test of r²SCAN on 24 metals, mostly elements, the mean coefficient near 300 K was typically 10% from the measured one, and nine in ten were within 27%, while along an axis r²SCAN and PBEsol differed by up to 7 × 10⁻⁶/K in seven metals, and by 17 in a layered one."}, "notes": ["The phonons are frozen waves at 2 special wavevectors, in supercells of up to 36 atoms, with the crystal pulled and pushed by up to 0.8%.", "The modes and the stiffness are kept as at 0 K, so above 300 K a real crystal's coefficient usually rises further than these do.", "The full quasi-harmonic approximation, which lets the crystal soften as it swells, is no surer than the first order. Here the full approximation takes each frequency as a straight line in the strain. In our test on seven cubic crystals, a fifth to a third of its rise over the first-order value came from that simplification.", "In our test, a finer set of wavevectors typically moved the Grüneisen parameter of a group of modes by under 0.1, but by up to 0.4, and its mean frequency by up to 6%.", "The listed modes are at the volume of 0 K, and their Grüneisen parameters are for pressure from all sides. A single mode's is less sure than a group's, above all at a low frequency.", "In a metal the axes are much less sure than their mean.", "Left out are defects, melting and other changes of phase, and any anharmonicity beyond the modes' shift with strain.", "A mean coefficient is over the directions, and at one temperature unless a range is named. The bulk moduli are Reuss's bound. Those at 0 and 300 K are the static lattice's at those temperatures' volumes, so they have only the softening that comes from swelling. The modes are grouped by frequency, and their Grüneisen parameters are weighted by heat capacity. Those, the thermal pressures and any compliances are at the volume of 0 K with zero-point motion, and the mean coefficient is the thermal pressure over three times the modulus there.", "The values leave out spin–orbit coupling."], "caution": "Some of these results are doubtful; see the notes after them.", "structure": {"cell": {"a": 8.821, "c": 5.942}, "sites": [["Zr", "4d", "1/3", "2/3", 0], ["Zr", "6g", 0.2807, 0, 0.25], ["Sb", "2b", 0, 0, 0], ["Sb", "6g", 0.6105, 0, 0.25]], "relaxed_in": "r²SCAN", "starting_structure": "a calculated one from the Materials Project"}, "values": {"mean_linear_expansion_at_300_K_1e-6_per_K": 10.8, "expansion_by_axis_at_300_K_1e-6_per_K": {"a": 9.1, "b": 9.1, "c": 14.1}, "thermal_pressure_by_axis_at_300_K_MPa_per_K": {"a": 3.4, "b": 3.4, "c": 4.0}, "compliances_at_0_K_per_TPa": {"S11 + S12": 4.39, "S13": -1.44, "S33": 5.98}, "mean_linear_expansion_by_temperature_1e-6_per_K": {"100 K": 8.1, "200 K": 10.2, "300 K": 10.8, "400 K": 11.0, "500 K": 11.1, "700 K": 11.3, "1000 K": 11.4, "1300 K": null}, "mean_linear_expansion_from_300_to_1000_K_1e-6_per_K": 11.2, "fully_quasi_harmonic_expansion_at_300_K_1e-6_per_K": 11.5, "electrons_part_of_expansion_1e-6_per_K": 0.1, "mean_gruneisen_parameter_at_300_K": 1.98, "mean_frequency_by_third_of_the_modes_cm-1": {"lowest": 88, "middle": 136, "highest": 194}, "gruneisen_parameter_by_third_of_the_modes": {"lowest": 2.0, "middle": 2.1, "highest": 1.9}, "part_of_mean_expansion_by_third_of_the_modes_1e-6_per_K": {"lowest": 3.6, "middle": 3.8, "highest": 3.3}, "thermal_pressure_at_300_K_MPa_per_K": 3.6, "zero_point_swelling_percent_of_volume": 0.33, "volume_at_300_K_Å3_per_atom": 22.48, "density_at_300_K_g_per_cm3": 7.74, "static_bulk_modulus_GPa": 112, "bulk_modulus_at_0_K_GPa": 111, "bulk_modulus_at_300_K_GPa": 108, "heat_capacity_at_constant_pressure_at_300_K_J_per_K_mol_atoms": 24.8, "specific_heat_at_300_K_J_per_g_K": 0.237, "electrons_part_of_heat_capacity_J_per_K_mol_atoms": 0.4, "calculated_wavevectors": [{"at": "M", "percent_of_zone": 50.0, "modes_as_cm-1_and_gruneisen_parameter": [[45, 2.7], [51, 1.7], [54, 2.1], [56, 1.9], [76, 1.2], [77, 2.5], [80, 2.0], [83, 1.8], [83, 1.4], [86, 2.3], [88, 2.3], [99, 2.0], [99, 2.0], [100, 1.8], [102, 2.3], [103, 1.1], [109, 1.6], [113, 2.1], [116, 2.0], [117, 2.0], [119, 2.1], [122, 1.9], [128, 1.8], [128, 2.1], [132, 1.9], [135, 2.4], [135, 2.3], [139, 2.6], [141, 2.1], [141, 1.9], [142, 2.1], [143, 2.1], [147, 2.6], [153, 2.0], [153, 2.5], [157, 1.9], [157, 1.6], [161, 1.8], [162, 2.1], [170, 2.37], [171, 2.29], [171, 2.21], [173, 2.08], [177, 1.66], [189, 1.99], [190, 1.98], [207, 1.72], [210, 1.75], [217, 1.63], [234, 1.82], [234, 1.83], [237, 1.81], [243, 1.81], [246, 1.75]]}, {"at": "L", "percent_of_zone": 50.0, "modes_as_cm-1_and_gruneisen_parameter": [[73, 1.9], [73, 1.9], [80, 2.2], [80, 2.2], [82, 1.6], [82, 1.6], [82, 1.7], [82, 1.7], [93, 2.0], [93, 2.0], [93, 2.2], [93, 2.2], [106, 2.4], [106, 2.4], [108, 2.0], [108, 2.0], [110, 2.0], [110, 2.0], [115, 2.2], [115, 2.2], [119, 2.5], [119, 2.5], [121, 2.3], [121, 2.3], [129, 2.1], [129, 2.1], [140, 2.1], [140, 2.1], [142, 2.1], [142, 2.1], [146, 2.0], [146, 2.0], [152, 2.1], [152, 2.1], [153, 2.0], [153, 2.0], [162, 2.0], [162, 2.0], [167, 1.8], [167, 1.8], [167, 2.1], [167, 2.1], [178, 1.9], [178, 1.9], [181, 1.81], [181, 1.81], [182, 1.86], [182, 1.86], [226, 1.77], [226, 1.77], [229, 1.82], [229, 1.82], [229, 1.74], [229, 1.74]]}]}, "ground_state": {"method": "r²SCAN", "program": "dft", "energy_above_hull_meV_per_atom": 49, "magnetic_order": "none"}, "notes_on_the_results": {"notes": ["The wavevectors were chosen by the learned potentials PET-OMAD and PET-MAD, which give 10.9 and 5.0 × 10⁻⁶/K for the mean coefficient at 300 K, on structures that the potentials relaxed and DFT didn't. In our tests such a set typically missed a denser one's mean coefficient by 1%, and one time in ten by 4%, and an axis by three times as much.", "By 1300 K its length along an axis has changed by over 1.7%, beyond which this first-order theory isn't trusted. At face value, and if the crystal stays solid, its mean coefficient is 11.6 × 10⁻⁶/K at 1300 K, which isn't counted as a result.", "No mode at these wavevectors has a negative Grüneisen parameter.", "In DFT the crystal has no imaginary mode at the wavevectors that were calculated for these numbers, near the volume that zero-point motion gives it. The electrons are smeared by 0.25 eV, which can hide an instability that comes from states near the Fermi level. The crystal is stable throughout the zone in the learned potentials PET-OMAD, PET-MAD and PET-OMat, on structures that the potentials relaxed and DFT didn't.", "A separate calculation of its harmonic spectrum, by frozen waves, found no imaginary mode at its own wavevectors."]}, "run_times": {"this_property": ["The learned potential PET-OMAD, relaxation, and quasi-harmonic phonons in supercells (18-atom unit cell): 1.8 min on 4 vCPUs (Intel Xeon).", "The learned potential PET-MAD, relaxation, and quasi-harmonic phonons in supercells (18-atom unit cell): 2.6 min on 4 vCPUs (Intel Xeon).", "The learned potential PET-OMat, relaxation, and quasi-harmonic phonons in supercells (18-atom unit cell): 1.9 min on 4 vCPUs (Intel Xeon).", "r²SCAN single point, 14 runs (18 atoms, 175 k-points): 25 to 34 s each on 4 vCPUs, summing to 7.0 min.", "r²SCAN single point, 72 runs (36 atoms): from 31 s (36 k-points) to 1.7 min (48 k-points) on 16 vCPUs, summing to 58 min.", "Together these used 16 vCPU-hours."]}}